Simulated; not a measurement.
{"material": "amorphous Hf₆₀Ti₂₆Zr₁₄ oxide", "family": "amorphous high-κ oxides", "design": {"base": "Hf", "second": "Ti", "second_percent": 26, "third": "Zr", "third_percent": 14, "fourth": null, "fourth_percent": 0, "nitrogen": 0}, "nominal_atomic_percent": {"Hf": 20.0, "O": 66.67, "Ti": 8.67, "Zr": 4.67}, "method": "One cell of this glass, which learned potentials quenched from the melt and DFT then relaxed. One cell's values scatter about the glass's. Springs kept the hot anions from pairing. So fast a quench leaves more disorder than a real glass has, and the composition may really crystallise or unmix. VASP then calculated the cells in r²SCAN+rVV10 at one k-point, without spin. A cell counts as relaxed if no force is over 0.15 eV/Å. A learned potential proposes how the ions follow a strain or a field, and directions in which it slides are pinned. That can leave one cell's modulus a fifth too high. The moduli are Voigt's averages, an upper bound. Neighbours are counted within 1.32 times the cation's usual distance to its three nearest anions, and their means are over the cations. The mean bond length averages each kind of bond's median. The formation energy is from the elements' crystals and molecules, whose runs had their own cutoff and k-meshes, with no correction. The electrons' responses are plain r²SCAN's. The spectrum is of independent electrons on a finer mesh, with the empty bands raised by HSE06's shift. Tauc's line is fitted where α is 30,000 to 200,000 per cm, and no gap is given where it ends well below the cells' lowest transitions. The index is at 633 nm, from ε∞ in a finite field, with that spectrum's dispersion.", "check_against_measurements": {"summary": "Against measurements on dense films and bulk glasses of oxides and oxynitrides, this method's mean error, and its root-mean-square error in a change, were: density 1% low and 5% (45 cases); Young's modulus 18% low and 21% (29 cases); index 1% high and 3% (34 cases); dielectric constant κ 3% low and 37% (76 cases); Tauc gap 13% low and 23% (31 cases, and 1 with no value). Over amorphous materials of all sorts, they were 1% high and 2% for 50 bond lengths, and 1% high and 13% for 53 coordination numbers. No formation energy or thermal conductivity was compared.", "properties": {"density": {"bar": "met", "least_change_taken_as_resolved": "12%"}, "Young's modulus": {"bar": "missed, with an error in a change of 21% (23% among films), against a bar of 11% and 64% for predicting no change", "least_change_taken_as_resolved": "26%"}, "refractive index": {"bar": "missed, with an error in a change of 4.1% among films, against a bar of 3.5% and 19% for predicting no change", "least_change_taken_as_resolved": "7%"}, "dielectric constant κ": {"bar": "missed, with an error in a change of 37% (45% among films), against a bar of 15% and 90% for predicting no change", "least_change_taken_as_resolved": "57%"}, "Tauc gap": {"bar": "missed, with an error in a change of 23%, against a bar of 9% and 39% for predicting no change", "least_change_taken_as_resolved": "26%"}, "mean bond length": {"bar": "missed, with an error in a change of 2.7% among films, against a bar of 2% and 22% for predicting no change", "least_change_taken_as_resolved": "4%"}, "mean coordination number": {"bar": "missed, with an error in a change of 13% (15% among films), against a bar of 10% and 69% for predicting no change", "least_change_taken_as_resolved": "17%"}}}, "atoms_in_the_cell": {"Hf": 20, "O": 68, "Ti": 9, "Zr": 5}, "density_g_per_cm3": 7.04, "youngs_modulus_gpa": 114.133, "mean_coordination": 5.941, "mean_bond_length_angstrom": 2.059, "formation_energy_ev_per_atom": -3.565, "static_dielectric_constant": 18.678, "refractive_index": 2.115, "tauc_gap_ev": 4.443, "bulk_modulus_gpa": 101.83, "shear_modulus_gpa": 43.456, "electronic_dielectric_constant": 4.31, "hse06_gap_between_levels_at_gamma_ev": 4.529, "failures": [], "structure_from_the_learned_potential": {"cubic_cell_side_angstrom": 10.946, "positions_angstrom": {"Hf": [[6.159, 6.162, 4.001], [9.967, 9.237, 7.852], [3.83, 6.486, 6.348], [3.934, 3.726, 9.365], [7.953, 6.98, 6.369], [8.521, 3.328, 5.603], [1.423, 4.459, 1.513], [9.467, 1.086, 9.472], [9.794, 1.405, 2.266], [7.719, 10.521, 6.015], [10.511, 6.739, 10.885], [4.743, 9.711, 8.351], [5.651, 8.207, 0.451], [7.009, 0.249, 0.26], [6.0, 5.249, 0.991], [9.034, 4.719, 8.561], [3.477, 10.744, 0.497], [0.177, 5.743, 5.98], [3.654, 10.03, 5.31], [10.664, 9.798, 0.42]], "O": [[3.732, 8.777, 0.921], [4.988, 4.728, 2.858], [1.3, 1.726, 7.183], [8.752, 2.816, 3.5], [0.125, 10.612, 9.322], [1.747, 9.61, 4.377], [5.51, 10.089, 10.315], [10.176, 7.564, 6.453], [10.232, 4.956, 4.296], [1.584, 10.509, 1.343], [10.118, 8.049, 9.391], [1.966, 3.491, 9.214], [7.495, 6.134, 8.24], [1.096, 8.221, 0.368], [7.81, 10.224, 3.98], [6.982, 4.286, 4.541], [4.754, 2.648, 7.965], [1.43, 4.133, 6.287], [6.054, 3.16, 1.24], [3.809, 4.65, 5.4], [7.413, 1.583, 5.952], [10.667, 3.305, 1.832], [9.006, 0.159, 7.755], [10.121, 2.899, 8.833], [7.461, 1.628, 9.732], [9.462, 8.123, 1.058], [4.217, 6.849, 4.272], [6.002, 6.559, 6.062], [10.321, 2.593, 5.747], [6.84, 9.516, 1.633], [10.42, 8.026, 3.768], [7.974, 8.788, 7.155], [4.01, 8.514, 6.731], [10.366, 1.119, 0.382], [2.696, 1.014, 4.807], [4.027, 1.806, 10.473], [2.401, 6.161, 2.294], [9.913, 10.311, 2.265], [5.209, 0.601, 1.356], [4.21, 5.532, 8.194], [10.697, 5.772, 1.81], [1.482, 5.792, 10.851], [3.292, 3.93, 0.683], [0.953, 9.476, 7.061], [9.008, 5.224, 6.423], [6.28, 10.806, 7.71], [6.097, 7.054, 2.167], [5.665, 10.257, 5.206], [7.787, 3.411, 7.611], [3.573, 0.007, 7.114], [3.947, 10.283, 3.258], [1.85, 6.792, 5.775], [2.956, 1.471, 2.012], [7.755, 4.902, 2.13], [7.851, 7.305, 4.326], [0.507, 1.245, 3.509], [10.936, 5.213, 8.007], [8.689, 10.342, 10.539], [7.727, 1.238, 1.916], [9.803, 10.003, 5.59], [3.038, 10.255, 9.509], [4.326, 6.445, 0.276], [5.73, 1.905, 3.642], [9.295, 5.257, 10.393], [5.245, 7.914, 9.141], [5.752, 4.498, 9.999], [6.83, 6.683, 10.699], [1.997, 3.867, 3.455]], "Ti": [[2.615, 7.123, 0.759], [4.276, 2.451, 1.232], [0.176, 8.868, 5.16], [2.022, 0.16, 3.131], [6.891, 3.06, 2.964], [5.882, 6.189, 9.084], [3.422, 5.152, 3.765], [0.787, 3.414, 7.939], [9.568, 4.629, 2.661]], "Zr": [[5.963, 10.88, 3.224], [1.295, 2.463, 5.05], [6.519, 1.881, 7.868], [1.769, 0.01, 8.043], [8.73, 8.69, 2.873]]}}, "structure_relaxed_by_dft": {"cubic_cell_side_angstrom": 10.936, "positions_angstrom": {"Hf": [[6.13, 6.152, 4.018], [9.964, 9.231, 7.836], [3.821, 6.492, 6.354], [3.885, 3.771, 9.35], [7.953, 6.972, 6.363], [8.502, 3.337, 5.605], [1.438, 4.451, 1.495], [9.449, 1.084, 9.463], [9.805, 1.406, 2.277], [7.696, 10.515, 6.031], [10.506, 6.732, 10.865], [4.732, 9.701, 8.354], [5.649, 8.191, 0.455], [6.986, 0.264, 0.253], [5.989, 5.225, 0.988], [9.036, 4.705, 8.551], [3.469, 10.725, 0.494], [0.185, 5.711, 5.987], [3.641, 10.009, 5.307], [10.638, 9.79, 0.42]], "O": [[3.74, 8.767, 0.935], [4.956, 4.774, 2.836], [1.309, 1.701, 7.127], [8.785, 2.793, 3.532], [0.104, 10.591, 9.319], [1.741, 9.59, 4.369], [5.495, 10.088, 10.316], [10.173, 7.537, 6.45], [10.229, 4.984, 4.276], [1.57, 10.508, 1.344], [10.102, 8.014, 9.36], [1.931, 3.395, 9.204], [7.515, 6.142, 8.243], [1.09, 8.218, 0.36], [7.806, 10.228, 3.988], [6.995, 4.287, 4.509], [4.701, 2.669, 7.966], [1.507, 4.142, 6.294], [6.02, 3.143, 1.25], [3.896, 4.672, 5.376], [7.418, 1.587, 5.963], [10.687, 3.293, 1.838], [8.998, 0.149, 7.746], [10.094, 2.883, 8.803], [7.441, 1.63, 9.715], [9.455, 8.109, 1.053], [4.196, 6.894, 4.282], [5.995, 6.538, 6.074], [10.351, 2.722, 5.811], [6.833, 9.522, 1.642], [10.387, 8.03, 3.756], [7.963, 8.781, 7.146], [4.033, 8.502, 6.741], [10.349, 1.124, 0.379], [2.717, 1.008, 4.8], [4.014, 1.785, 10.443], [2.391, 6.165, 2.281], [9.884, 10.305, 2.264], [5.198, 0.607, 1.362], [4.167, 5.548, 8.206], [10.703, 5.753, 1.791], [1.496, 5.783, 10.821], [3.303, 3.934, 0.647], [0.963, 9.47, 7.061], [9.002, 5.222, 6.412], [6.257, 10.813, 7.702], [6.134, 7.038, 2.16], [5.65, 10.238, 5.197], [7.745, 3.436, 7.604], [3.558, 10.923, 7.113], [3.925, 10.282, 3.249], [1.851, 6.787, 5.768], [2.935, 1.469, 2.0], [7.756, 4.834, 2.099], [7.827, 7.297, 4.326], [0.512, 1.243, 3.537], [10.935, 5.184, 7.991], [8.668, 10.337, 10.535], [7.721, 1.269, 1.907], [9.791, 9.968, 5.6], [3.029, 10.212, 9.511], [4.321, 6.44, 0.287], [5.759, 1.903, 3.666], [9.288, 5.238, 10.388], [5.247, 7.91, 9.157], [5.729, 4.495, 9.981], [6.82, 6.659, 10.681], [2.014, 3.868, 3.442]], "Ti": [[2.615, 7.128, 0.75], [4.252, 2.426, 1.204], [0.173, 8.832, 5.153], [2.022, 0.136, 3.131], [6.925, 3.017, 2.935], [5.898, 6.188, 9.073], [3.406, 5.176, 3.762], [0.777, 3.372, 7.893], [9.573, 4.627, 2.651]], "Zr": [[5.956, 10.869, 3.224], [1.34, 2.471, 5.043], [6.475, 1.909, 7.861], [1.766, 0.011, 8.058], [8.68, 8.681, 2.859]]}}, "run_times": ["melt and quench on the learned potential PET-MAD-S 1.6 (with VASP's single points, to correct its pressure), 6 runs (99 to 102 atoms): 4,279 to 9,512 s each on 4 vCPUs (AMD EPYC).", "r²SCAN+rVV10 relaxation in VASP, 6 runs (99 to 102 atoms): 544 to 2,029 s each on 16 vCPUs (AMD EPYC, Intel Xeon).", "r²SCAN response to a field in VASP, 4 runs (99 to 102 atoms): 1,125 to 2,211 s each on 16 vCPUs (AMD EPYC, Intel Xeon).", "r²SCAN+rVV10 force constants in VASP, 4 runs (99 to 102 atoms): 729 to 1,182 s each on 16 vCPUs (AMD EPYC, Intel Xeon).", "r²SCAN+rVV10 elastic constants in VASP, 4 runs (99 to 102 atoms): 845 to 2,645 s each on 16 vCPUs (AMD EPYC).", "HSE06 levels in VASP, 4 runs (99 to 102 atoms): 178 to 307 s each on 16 vCPUs (AMD EPYC, Intel Xeon).", "r²SCAN optical spectrum in VASP, 4 runs (99 to 102 atoms): 771 to 1,187 s each on 16 vCPUs (AMD EPYC).", "r²SCAN+rVV10 elastic constants in VASP, with no result, 2 runs: 1,411 to 2,178 s each on 16 vCPUs (Intel Xeon)."]}